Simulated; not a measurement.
{"conductor": "Ru2Al3 (Os2Al3 type)", "space_group": "I4/mmm (139)", "shape": "a free-standing (110) film", "atoms_in_the_bare_cut's_repeat": "Al12Ru8", "nominal_thickness_nm_at_r²SCAN's_lattice": 0.87, "series": ["The (110) films of Ru2Al3 (Os2Al3 type)"], "about": "The ballistic conductance counts the channels that are open along the current, with the atoms at rest. It's the most that this perfect periodic structure could pass, with ideal contacts, and isn't a resistivity: a real line conducts far less once it's longer than a mean free path, and roughness can scatter its surface's states most.", "method": "Plane-wave PAW DFT in VASP, in r²SCAN, PBEsol, RPBE and PBEsol+SOC, at 450 eV, with the datasets Al and Ru_pv, about 15 Å of vacuum and no dipole correction. The structure is r²SCAN's, and in PBEsol and RPBE it's scaled evenly to that method's own bulk volume, without being relaxed again. PBEsol+SOC adds spin–orbit coupling to PBEsol's converged potential, without further self-consistency. The self-consistent run, which gives the work function, has a Gaussian smearing of 0.06 eV, and k-points that span 60 Å or more. In its fixed potential we took the bands and their slopes at 88 k-points in r²SCAN. Our own script then continued each level linearly across its cell of that mesh, found the chemical potential at 300 K, and averaged the number of open channels over the electrons' energies. The bulk's values are calculated likewise, along the same direction. The nominal thickness is that of a layer that holds the conductor's atoms at the bulk's mean volume for an atom. The excess energy is at 0 K, over as much of the bulk crystal as its atoms make. 1 fΩ m² is 10⁻¹⁵ Ω m², and one quantum is 77.5 µS.", "structure_found_by": "It's a flat cut through the crystal. It keeps r²SCAN's bulk lattice along its plane, in the shortest repeat. PBEsol relaxed all its atoms, both as cut and from a shaken start with no symmetry. The shaken one ended no lower, to within 7 meV, so r²SCAN then relaxed the other. Longer repeats and other packings weren't searched, so it needn't be the lowest form, and a real film might reconstruct or break up. r²SCAN's relaxation has 0.1 eV of smearing, and k-points that span 40 Å or more. With those it also tried a start with parallel moments and one with mixed signs. No moment of 0.1 μB stayed that lowers the cell by 3 meV, so the final runs start with no spin.", "tests": "Our sums gave free electrons' exact conductance within 1% in one, two and three dimensions, but they can miscount at a node or a small gap, usually upwards, unless the mesh there is very fine. Several metals' bulk conductances are within about 1% of those that a second code, our DFT code, gave by another method, and CoSi's and CuAl2's within 3%. A finer mesh moved most tested bulks' by at most about 1%. In seven films, of Cu, Ru, Mo, NiAl, MoP, CoSi and NbAs, a cutoff of 600 eV, 5 Å more vacuum, denser k-points or a finer mesh for the bands moved r²SCAN's conductance by at most 1.1%, its excess energy by 0.4% and its work function by 0.03 eV (0.7%). ", "lab_check": "The conductance hasn't been checked against measurements. The work functions missed our check, on 24 clean faces of ten elements, in films of 1.5 nm or more, against Derry, Kern and Worth's recommended values (as arXiv:1902.07811 quotes them). On average r²SCAN's were 0.28 eV (5.9%) off, PBEsol's 0.20 eV (4.2%) and RPBE's 0.41 eV (8.7%), mostly too low, where our mark was 5%. Their changes between faces were 38 to 43% off, against a mark of 35%, though about 89% had the right sign.", "results": {"r²SCAN": {"ballistic_conductance_along": {"[1-10]": {"in_quanta_of_2e2_over_h_per_nm_of_width": 5.99, "per_area_of_the_cross_section_per_fOhm_m2": 0.534, "the_bulk's_per_fOhm_m2": 0.514, "over_the_bulk's": 1.04, "quanta_with_the_chemical_potential_shifted_by_eV": {"-0.2": 7.04, "-0.1": 6.7, "+0.1": 5.43, "+0.2": 4.85}}, "[1-1-1]": {"in_quanta_of_2e2_over_h_per_nm_of_width": 5.13, "per_area_of_the_cross_section_per_fOhm_m2": 0.457, "the_bulk's_per_fOhm_m2": 0.327, "over_the_bulk's": 1.4, "quanta_with_the_chemical_potential_shifted_by_eV": {"-0.2": 4.94, "-0.1": 4.82, "+0.1": 4.81, "+0.2": 4.72}}}, "density_of_states_at_the_chemical_potential_per_eV_and_atom_of_the_conductor": 0.41, "the_bulk's_density_of_states": 0.234, "work_function_eV": 4.61, "excess_energy_eV_per_atom": 0.429, "excess_energy_per_nominal_surface_J_m2": 2.21}, "PBEsol": {"lengths_scaled_by": 0.9988, "ballistic_conductance_along": {"[1-10]": {"in_quanta_of_2e2_over_h_per_nm_of_width": 5.97, "per_area_of_the_cross_section_per_fOhm_m2": 0.532, "the_bulk's_per_fOhm_m2": 0.518, "over_the_bulk's": 1.03, "quanta_with_the_chemical_potential_shifted_by_eV": {"-0.2": 7.76, "-0.1": 6.81, "+0.1": 5.46, "+0.2": 4.74}}, "[1-1-1]": {"in_quanta_of_2e2_over_h_per_nm_of_width": 5.16, "per_area_of_the_cross_section_per_fOhm_m2": 0.46, "the_bulk's_per_fOhm_m2": 0.331, "over_the_bulk's": 1.39, "quanta_with_the_chemical_potential_shifted_by_eV": {"-0.2": 5.43, "-0.1": 5.17, "+0.1": 4.96, "+0.2": 4.47}}}, "density_of_states_at_the_chemical_potential_per_eV_and_atom_of_the_conductor": 0.455, "the_bulk's_density_of_states": 0.255, "work_function_eV": 4.66, "excess_energy_eV_per_atom": 0.439, "excess_energy_per_nominal_surface_J_m2": 2.27}, "RPBE": {"lengths_scaled_by": 1.0128, "ballistic_conductance_along": {"[1-10]": {"in_quanta_of_2e2_over_h_per_nm_of_width": 5.75, "per_area_of_the_cross_section_per_fOhm_m2": 0.506, "the_bulk's_per_fOhm_m2": 0.501, "over_the_bulk's": 1.01, "quanta_with_the_chemical_potential_shifted_by_eV": {"-0.2": 7.55, "-0.1": 6.64, "+0.1": 5.24, "+0.2": 4.57}}, "[1-1-1]": {"in_quanta_of_2e2_over_h_per_nm_of_width": 4.97, "per_area_of_the_cross_section_per_fOhm_m2": 0.437, "the_bulk's_per_fOhm_m2": 0.322, "over_the_bulk's": 1.36, "quanta_with_the_chemical_potential_shifted_by_eV": {"-0.2": 5.26, "-0.1": 4.86, "+0.1": 4.77, "+0.2": 4.26}}}, "density_of_states_at_the_chemical_potential_per_eV_and_atom_of_the_conductor": 0.463, "the_bulk's_density_of_states": 0.265, "work_function_eV": 4.43, "excess_energy_eV_per_atom": 0.368, "excess_energy_per_nominal_surface_J_m2": 1.85}, "PBEsol+SOC": {"lengths_scaled_by": 0.9988, "ballistic_conductance_along": {"[1-10]": {"in_quanta_of_2e2_over_h_per_nm_of_width": 5.57, "per_area_of_the_cross_section_per_fOhm_m2": 0.497, "the_bulk's_per_fOhm_m2": 0.51, "over_the_bulk's": 0.973, "quanta_with_the_chemical_potential_shifted_by_eV": {"-0.2": 7.56, "-0.1": 6.61, "+0.1": 4.99, "+0.2": 4.55}}, "[1-1-1]": {"in_quanta_of_2e2_over_h_per_nm_of_width": 4.87, "per_area_of_the_cross_section_per_fOhm_m2": 0.434, "the_bulk's_per_fOhm_m2": 0.318, "over_the_bulk's": 1.37, "quanta_with_the_chemical_potential_shifted_by_eV": {"-0.2": 5.11, "-0.1": 4.84, "+0.1": 4.74, "+0.2": 4.32}}}, "density_of_states_at_the_chemical_potential_per_eV_and_atom_of_the_conductor": 0.459, "the_bulk's_density_of_states": 0.257}}, "agreement_on_the_conductance_per_area": {"[1-10]": {"range_across_methods_as_percent_of_their_mean": 7, "it_is": "within 3% of the bulk's in at least one method"}, "[1-1-1]": {"range_across_methods_as_percent_of_their_mean": 6, "it_is": "above the bulk's in every method"}}, "inside_the_film": {"about": "In r²SCAN. The shares of the conductance along [1-10] weigh each state by its projections on the atoms' spheres, which favour d orbitals.", "layers": 4, "spacings_of_the_top_layers_in_the_bulk_and_here_A": [[2.175, 2.165], [2.175, 2.17], [2.175, 2.165]], "percent_of_the_conductance_by_layer_from_the_top": [["Al3Ru2", 35.1], ["Al3Ru2", 14.9], ["Al3Ru2", 14.9], ["Al3Ru2", 35.1]]}, "structure_in_r²SCAN": {"repeat_A": [[4.3502, 0.0, 0.0], [2.1751, 7.1392, 0.0]], "currents'_directions": {"[1-10]": [1.0, 0.0, 0.0], "[1-1-1]": [0.291, 0.957, 0.0]}, "atoms_A": [["Ru", 2.175, 5.649, 7.528], ["Ru", 4.35, 1.49, 7.528], ["Al", 2.175, 2.823, 7.416], ["Al", 4.35, 4.316, 7.416], ["Al", 2.175, 0.0, 7.609], ["Ru", 4.35, 5.594, 9.681], ["Ru", 2.175, 1.545, 9.681], ["Al", 4.35, 2.786, 9.644], ["Al", 2.175, 4.353, 9.644], ["Al", 0.0, 0.0, 9.675], ["Ru", 2.175, 5.594, 11.819], ["Ru", 4.35, 1.545, 11.819], ["Al", 2.175, 2.786, 11.856], ["Al", 4.35, 4.353, 11.856], ["Al", 2.175, 0.0, 11.825], ["Ru", 4.35, 5.649, 13.972], ["Ru", 2.175, 1.49, 13.972], ["Al", 4.35, 2.823, 14.084], ["Al", 2.175, 4.316, 14.084], ["Al", 0.0, 0.0, 13.891]]}, "run_times": ["r²SCAN relaxation of a bulk crystal, in VASP, 2 runs (5 atoms): 352 to 888 s each on 16 vCPUs (Intel Xeon).", "r²SCAN bands of a bulk crystal, in VASP (5 atoms): 6,323 s on 32 vCPUs (AMD EPYC).", "PBEsol relaxation of a bulk crystal, in VASP, 2 runs (5 atoms): 86 to 304 s each on 16 vCPUs (AMD EPYC, Intel Xeon).", "PBEsol bands of a bulk crystal, in VASP (5 atoms): 2,374 s on 32 vCPUs (AMD EPYC).", "RPBE relaxation of a bulk crystal, in VASP, 2 runs (5 atoms): 254 to 398 s each on 16 vCPUs (AMD EPYC).", "RPBE bands of a bulk crystal, in VASP (5 atoms): 2,535 s on 32 vCPUs (AMD EPYC).", "PBEsol bands with spin–orbit coupling of a bulk crystal, in VASP (5 atoms): 25,404 s on 32 vCPUs (AMD EPYC).", "PBEsol relaxation of a film, in VASP, 2 runs (20 atoms): 290 to 589 s each on 32 vCPUs (AMD EPYC).", "r²SCAN relaxation of a film, in VASP (20 atoms): 405 s on 32 vCPUs (AMD EPYC).", "r²SCAN single point of a film, in VASP, 2 runs (20 atoms): 441 to 888 s each on 32 vCPUs (AMD EPYC).", "r²SCAN bands of a film, in VASP (20 atoms): 1,462 s on 32 vCPUs (AMD EPYC).", "r²SCAN single point of a bulk crystal, in VASP (5 atoms): 2,032 s on 16 vCPUs (AMD EPYC).", "PBEsol bands of a film, in VASP (20 atoms): 619 s on 32 vCPUs (Intel Xeon).", "PBEsol single point of a bulk crystal, in VASP (5 atoms): 258 s on 16 vCPUs (Intel Xeon).", "RPBE bands of a film, in VASP (20 atoms): 726 s on 32 vCPUs (AMD EPYC).", "RPBE single point of a bulk crystal, in VASP (5 atoms): 938 s on 16 vCPUs (AMD EPYC).", "PBEsol bands with spin–orbit coupling of a film, in VASP (20 atoms): 3,822 s on 32 vCPUs (AMD EPYC)."]}